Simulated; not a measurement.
{"formula": "Sr4PtO6", "space_group": "R-3c", "property": "Seebeck coefficient against doping and temperature", "of": {"carriers": "electrons"}, "method": {"name": "Boltzmann equation at a constant relaxation time, on r²SCAN's bands with spin–orbit coupling", "program": "The DFT code and BoltzTraP2 26.3.1"}, "notes": ["BoltzTraP2 interpolated the bands from 101 k-points that symmetry leaves distinct, and misses further points near the edges by about 1 meV.", "Each mass is that of one parabolic band with as many electrons and the same conductivity or Seebeck coefficient.", "The values without an axis are for grains of all orientations side by side.", "While one sign of carrier conducts, the coefficient depends on how the relaxation time changes with energy, and not on its length. The second set of values has scattering in proportion to the density of states, which in doped crystals missed measurements by more, nearly always falling short, and sometimes had the wrong sign.", "Doping only moves the Fermi level in the static crystal's bands, which is crude at 10²¹ per cm³. Phonon drag and polarons are left out, and whether the crystal can be so doped or so heated isn't calculated.", "The remaining notes are on the crystal's structure and ground state.", "In our tests on compounds of Rh, Ir, Pd, Pt or Au with oxygen or a halogen, the gap in r²SCAN was typically 30 to 50% narrower than HSE06's, which may itself be too wide."], "caution": "Some of these results are doubtful; see the notes after them.", "structure": {"cell": {"a": 9.749, "c": 11.913}, "sites": [["Sr", "6a", 0, 0, 0.25], ["Sr", "18e", 0.368, 0, 0.25], ["Pt", "6b", 0, 0, 0], ["O", "36f", 0.0272, 0.1852, 0.4]], "relaxed_in": "r²SCAN", "starting_structure": "a measured one from the Crystallography Open Database"}, "values": {"net_doping_per_cm3": [1e+18, 1e+19, 1e+20, 1e+21], "seebeck_coefficient_microvolt_per_K": {"300 K": [-759, -561, -363, -169], "600 K": [-810, -611, -413, -213], "900 K": [-833, -634, -436, -236]}, "seebeck_coefficient_with_scattering_by_density_of_states_microvolt_per_K": {"300 K": [-692, -494, -303, -146], "600 K": [-789, -591, -393, -200], "900 K": [-821, -622, -424, -226]}, "seebeck_coefficient_by_axis_microvolt_per_K": {"a": {"300 K": [-750, -552, -354, -163], "600 K": [-806, -607, -409, -210], "900 K": [-831, -632, -434, -234]}, "c": {"300 K": [-776, -578, -379, -178], "600 K": [-816, -618, -419, -218], "900 K": [-836, -638, -439, -238]}}, "conductivity_over_relaxation_time_1e18_per_ohm_m_s": {"300 K": [0.0081, 0.081, 0.8, 7.5], "600 K": [0.0063, 0.063, 0.63, 5.9], "900 K": [0.0051, 0.051, 0.51, 4.8]}, "conductivity_over_relaxation_time_by_axis_1e18_per_ohm_m_s": {"a": {"300 K": [0.0079, 0.079, 0.78, 7.1], "600 K": [0.0059, 0.059, 0.58, 5.5], "900 K": [0.0047, 0.047, 0.46, 4.4]}, "c": {"300 K": [0.0084, 0.084, 0.84, 8.4], "600 K": [0.0072, 0.072, 0.72, 6.9], "900 K": [0.0059, 0.059, 0.59, 5.7]}}, "fermi_level_above_the_conduction_band_bottom_eV": {"300 K": [-0.16, -0.1, -0.04, 0.03], "600 K": [-0.38, -0.26, -0.14, -0.01], "900 K": [-0.61, -0.44, -0.26, -0.07]}, "conductivity_mass_in_electron_masses": {"300 K": [3.5, 3.5, 3.5, 3.7], "600 K": [4.5, 4.5, 4.5, 4.7], "900 K": [5.5, 5.5, 5.6, 5.8]}, "seebeck_mass_in_electron_masses": {"300 K": [7.8, 7.8, 7.8, 7.3], "600 K": [5.8, 5.8, 5.7, 5.4], "900 K": [4.6, 4.6, 4.6, 4.3]}, "highest_power_factor_over_relaxation_time_1e10_W_per_m_K2_s": {"300 K": 21, "600 K": 27, "900 K": 27}, "doping_at_that_power_factor_per_cm3": {"300 K": 9e+20, "600 K": 1e+21, "900 K": 1e+21}, "seebeck_coefficient_at_that_power_factor_microvolt_per_K": {"300 K": -182, "600 K": -213, "900 K": -236}, "gap_of_these_bands_eV": 2.62}, "ground_state": {"method": "r²SCAN", "program": "dft", "energy_above_hull_meV_per_atom": 0, "magnetic_order": "none"}, "notes_on_the_results": {"notes": ["The bands have a gap of 2.62 eV, against a gap of 2.66 eV without spin–orbit coupling.", "Within 0.3 eV of their bottom, the conduction bands have minima at Γ (one valley), at Γ (one valley, 0.04 eV higher), at a point near k = (0.17, 0.15, 0.02) (one valley, 0.14 eV higher) and at Γ (one valley, 0.23 eV higher). Here k is in the reciprocal axes of the conventional cell. Valleys with a barrier of under 15 meV between them count as one.", "The highest power factor is sought among the dopings of 10¹⁷ to 10²¹ per cm³ that give the coefficient the carriers' own sign, and leave the Fermi level within 0.5 eV of the gap. At 600 and 900 K it is still rising at one of those limits."], "on_the_method": {"known_error": "In our only tests with gaps over 1 eV in r²SCAN, on three oxides and TiCoSb, whose gaps reach 2.2 eV, it fell short of all 14 measured coefficients, typically by a third."}}, "run_times": {"this_property": ["r²SCAN+SOC single point with band energies, 2 runs (22 atoms, 32 k-points): 25 s (bands at 23 k-points) and 70 s (bands at 114 k-points) on 16 vCPUs (AMD EPYC).", "BoltzTraP2, band interpolation and Boltzmann transport (22 atoms, 12 bands, 101 irreducible k-points): 6 s on 4 vCPUs (AMD EPYC).", "BoltzTraP2, band interpolation and search for valleys (22 atoms, 12 bands, 101 irreducible k-points): 3 s on 4 vCPUs (AMD EPYC).", "Together these used 26 vCPU-minutes."]}}